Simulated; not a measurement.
{"formula": "Al3BN4", "space_group": "Cm", "property": "band gap", "method": {"name": "HSE06, without phonons or spin–orbit coupling, but for the values that name the coupling", "program": "dft"}, "values": {"band_gap_eV": 5.29, "gap_type": "direct", "valence_top_at": "Γ", "conduction_bottom_at": "Γ", "least_direct_gap_eV": 5.29, "band_gap_with_spin_orbit_eV": 5.29}, "structure": {"cell": {"a": 10.835, "b": 2.993, "c": 5.17, "beta": 117.64}, "sites": [["Al", "2a", 0, 0, 0], ["Al", "2a", 0.2391, 0, 0.5791], ["Al", "2a", 0.4838, 0, 0.4781], ["B", "2a", 0.7332, 0, 0.0493], ["N", "2a", 0.0495, 0, 0.3857], ["N", "2a", 0.2869, 0, 0.2625], ["N", "2a", 0.5668, 0, 0.8904], ["N", "2a", 0.7998, 0, 0.8281]], "relaxed_in": "r²SCAN", "starting_structure": "an ordered model of a disordered alloy, made by putting other elements into a structure from the Materials Project or the Crystallography Open Database and relaxing it with the learned potential PET-OMat"}, "ground_state": {"method": "r²SCAN", "program": "dft", "energy_above_hull_meV_per_atom": 259, "band_gap_eV": 4.51, "magnetic_order": "none"}, "notes_on_the_results": {"notes": ["Spin–orbit coupling doesn't change the gap in r²SCAN on this structure, and so is taken not to change HSE06's."], "on_the_method": {"known_error": "In our tests on crystals other than halides to which it gave 4 to 6 eV, HSE06 missed 14 measured band gaps by 0.4 eV on average, nearly always too narrow, and 28 edges of absorption by as much, either way."}}, "run_times": {"this_property": ["HSE06 single point with band energies (8 atoms, 80 k-points, bands at 2 k-points): 9 s on 16 vCPUs (AMD EPYC).", "r²SCAN+SOC single point with band energies (8 atoms, 135 k-points, with a search for the band edges over many further k-points): 7 s on 16 vCPUs (AMD EPYC).", "Together these used 4.3 vCPU-minutes.", "Of these, the runs added for a study of the band edges with spin–orbit coupling (methods run: r²SCAN+SOC) used 1.9 vCPU-minutes.", "A calculation may also rest on runs that weren't added for it."]}}